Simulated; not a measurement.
{"formula": "C20H12CuN2O4", "space_group": "P2_1/c", "property": "one free layer's structure and bands, and the energy to peel it off the crystal", "method": {"name": "r²SCAN+rVV10, with HSE06 for the gap that is marked so", "program": "dft", "known_error": "Layers with moments or a Hubbard U are all but untested against measurement, and in our tests of r²SCAN+rVV10 on others its exfoliation energies lay within the wide scatter of measurements for three crystals and 35% under the one measurement for a fourth, the gaps of 11 monolayers were on average a fifth narrower than tunnelling spectra give on a substrate (which itself narrows them), and the ionisation energies of three dichalcogenides were within 0.15 eV of the usual values on a substrate, so that with the narrow gaps their affinities came out 0.4 to 0.6 eV too large, while wide-gap BN's ionisation energy was 1.5 eV too small. Those tests were all without HSE06."}, "notes": ["Energies are for each Å² that the layer has in the crystal.", "X lies along the layer's a, and Y along its b.", "The layer's values leave out spin–orbit coupling.", "The free layer keeps the order of spins that it has within the crystal, though the crystal as a whole is antiferromagnetic, and no other was tried.", "The shortest contact between the crystal's layers is H–O.", "The layer was relaxed with about 14 Å of vacuum between its images, keeping its symmetry, and wasn't tested for distortions or unstable vibrations.", "The space group and the ground state are the bulk crystal's, as are the sizes of the errors in the later notes, though their warnings about the method hold for the layer too.", "The remaining notes are on the crystal's structure and ground state.", "r²SCAN binds monovalent Cu in oxides too weakly against divalent Cu and the metal, by about 0.1 eV for each Cu atom in our test against measurement. So it makes Cu₂O unstable against CuO and Cu, though the real one is stable.", "Without a U, the gap in r²SCAN+rVV10 of a compound with moments on an open d shell can be several times too narrow.", "r²SCAN+rVV10 can choose the wrong magnetic order, or give one to a crystal that really has none."], "caution": "Some of these results are doubtful; see the notes after them.", "structure": {"free_layer": {"layer_group_in_its_standard_setting": "p-1", "cell": {"a": 9.104, "b": 15.29, "gamma": 90.0}, "columns": ["element", "x", "y", "height_Å", "moment_within_its_sphere_μB"], "atoms": [["N", 0.3191, 0.5736, -0.027, 0.05], ["N", 0.1815, 0.0734, -0.006, -0.05], ["N", 0.8185, 0.9266, 0.006, -0.05], ["N", 0.681, 0.4264, 0.027, 0.05], ["H", 0.9055, 0.8026, -4.011, 0.0], ["H", 0.5972, 0.3036, -4.003, 0.0], ["H", 0.7615, 0.6697, -3.408, 0.0], ["H", 0.741, 0.1706, -3.401, 0.0], ["H", 0.0876, 0.636, -2.446, 0.0], ["H", 0.416, 0.1349, -2.406, 0.0], ["H", 0.9309, 0.924, -2.37, 0.0], ["H", 0.5707, 0.4245, -2.357, 0.0], ["H", 0.2656, 0.5183, -1.822, 0.0], ["H", 0.2369, 0.0175, -1.792, 0.0], ["H", 0.0647, 0.7658, -0.969, 0.0], ["H", 0.4371, 0.2652, -0.939, 0.0], ["H", 0.5629, 0.7348, 0.939, 0.0], ["H", 0.9353, 0.2342, 0.969, 0.0], ["H", 0.7631, 0.9825, 1.792, 0.0], ["H", 0.7344, 0.4817, 1.822, 0.0], ["H", 0.4293, 0.5755, 2.357, 0.0], ["H", 0.0691, 0.076, 2.37, 0.0], ["H", 0.584, 0.8651, 2.406, 0.0], ["H", 0.9124, 0.364, 2.446, 0.0], ["H", 0.259, 0.8294, 3.401, 0.0], ["H", 0.2385, 0.3303, 3.408, 0.0], ["H", 0.4028, 0.6964, 4.003, 0.0], ["H", 0.0945, 0.1974, 4.011, 0.0], ["Cu", 0.0, 0.0, 0.0, -0.63], ["Cu", 0.5, 0.5, 0.0, 0.63], ["C", 0.8537, 0.7981, -3.038, 0.0], ["C", 0.6483, 0.2989, -3.027, 0.0], ["C", 0.7722, 0.7232, -2.706, 0.0], ["C", 0.7296, 0.2238, -2.695, 0.0], ["C", 0.8691, 0.8653, -2.138, 0.0], ["C", 0.6322, 0.3658, -2.124, 0.0], ["C", 0.1479, 0.6402, -1.516, 0.0], ["C", 0.7033, 0.7152, -1.485, 0.0], ["C", 0.3546, 0.1394, -1.483, 0.0], ["C", 0.7975, 0.2155, -1.47, 0.0], ["C", 0.6248, 0.6306, -1.204, 0.0], ["C", 0.876, 0.1309, -1.191, 0.0], ["C", 0.2452, 0.5732, -1.162, 0.0], ["C", 0.2566, 0.0726, -1.133, 0.0], ["C", 0.7992, 0.8597, -0.884, 0.0], ["C", 0.701, 0.3598, -0.866, 0.0], ["C", 0.134, 0.7114, -0.693, 0.0], ["C", 0.3676, 0.2109, -0.665, 0.0], ["C", 0.7111, 0.7857, -0.553, 0.0], ["C", 0.7888, 0.2857, -0.533, 0.0], ["C", 0.2112, 0.7143, 0.533, 0.0], ["C", 0.2889, 0.2143, 0.553, 0.0], ["C", 0.6324, 0.7891, 0.665, 0.0], ["C", 0.866, 0.2886, 0.693, 0.0], ["C", 0.299, 0.6402, 0.866, 0.0], ["C", 0.2008, 0.1403, 0.884, 0.0], ["C", 0.7434, 0.9274, 1.133, 0.0], ["C", 0.7548, 0.4268, 1.162, 0.0], ["C", 0.124, 0.8691, 1.191, 0.0], ["C", 0.3752, 0.3694, 1.204, 0.0], ["C", 0.2025, 0.7844, 1.47, 0.0], ["C", 0.6454, 0.8606, 1.483, 0.0], ["C", 0.2967, 0.2848, 1.485, 0.0], ["C", 0.8521, 0.3598, 1.516, 0.0], ["C", 0.3678, 0.6342, 2.124, 0.0], ["C", 0.1309, 0.1347, 2.138, 0.0], ["C", 0.2704, 0.7762, 2.695, 0.0], ["C", 0.2278, 0.2768, 2.706, 0.0], ["C", 0.3517, 0.7011, 3.027, 0.0], ["C", 0.1463, 0.2019, 3.038, 0.0], ["O", 0.5756, 0.5864, -2.141, 0.0], ["O", 0.9258, 0.087, -2.128, 0.0], ["O", 0.1154, 0.8925, -0.043, -0.07], ["O", 0.3844, 0.3924, -0.032, 0.07], ["O", 0.6156, 0.6076, 0.032, 0.07], ["O", 0.8846, 0.1075, 0.043, -0.07], ["O", 0.0742, 0.913, 2.128, 0.0], ["O", 0.4244, 0.4136, 2.141, 0.0]], "relaxed_in": "r²SCAN+rVV10"}, "bulk_crystal": {"cell": {"a": 5.475, "b": 10.7, "c": 14.631, "beta": 92.49}, "sites": [["N", "4e", 0.0082, 0.1481, 0.917], ["H", "4e", 0.1277, 0.0853, 0.2468], ["H", "4e", 0.3078, 0.2098, 0.9926], ["H", "4e", 0.3351, 0.0355, 0.7472], ["H", "4e", 0.388, 0.5162, 0.6163], ["H", "4e", 0.3798, 0.1072, 0.391], ["H", "4e", 0.4219, 0.1905, 0.6262], ["Cu", "2a", 0, 0, 0], ["C", "4e", 0.1006, 0.744, 0.2254], ["C", "4e", 0.0915, 0.1587, 0.295], ["C", "4e", 0.1456, 0.6625, 0.6586], ["C", "4e", 0.1893, 0.2279, 0.9328], ["C", "4e", 0.2157, 0.6527, 0.3852], ["C", "4e", 0.2314, 0.1713, 0.3743], ["C", "4e", 0.2572, 0.7389, 0.306], ["C", "4e", 0.3511, 0.5838, 0.669], ["C", "4e", 0.4564, 0.6823, 0.8138], ["C", "4e", 0.5044, 0.5948, 0.7454], ["O", "4e", -0.0026, 0.6118, 0.3936], ["O", "4e", 0.3884, 0.6265, 0.4396]], "relaxed_in": "r²SCAN+rVV10", "starting_structure": "a measured one from the Crystallography Open Database"}}, "values": {"exfoliation_energy_meV_per_Å2": null, "layer_band_gap_eV": null, "layer_spacing_in_the_crystal_Å": 5.47, "shortest_contact_between_layers_Å": 2.1}, "ground_state": {"method": "r²SCAN+rVV10", "program": "dft", "energy_above_hull_meV_per_atom": 228, "magnetic_order": "antiferromagnetic", "kind_of_order_is_decided_in_this_method": false}, "notes_on_the_results": {"notes": ["The state of the free layer is in doubt, since its cell was still changing at our limit on its steps. So the relaxed layer's figures are unreliable, and none is given as a value. Its structure is given as its runs left it.", "The layer changes its shape when it's freed, with atoms moving by up to 1.0 Å.", "The layer's gap comes out indirect, with its valence top at X and its conduction bottom at Γ, but by under 0.1 eV, too little for the method to settle.", "In HSE06, by the DFT code, at the same positions and without spin–orbit coupling, the layer's gap is 3.64 eV. The crystal's gap in HSE06 is 3.50 eV.", "The remaining notes are on the crystal's structure and ground state.", "The magnetic order is undecided, since the lowest states are too close to rank with confidence.", "The gap depends on the order: in r²SCAN+rVV10 and on the same k-points, another state, with a net moment of 1.0 μB per formula unit, has a gap that is 0.14 eV narrower."]}, "run_times": {"this_property": ["r²SCAN+rVV10 single point, 10 runs (78 atoms, spin-polarised): from 24 s (30 k-points) to 88 s (6 k-points, cell with vacuum) on 16 vCPUs, summing to 6.8 min.", "r²SCAN+rVV10 relaxation in a fixed cell, 13 runs (78 atoms, spin-polarised): from 79 s (6 k-points, cell with vacuum, 6 steps) to 6.1 min (6 k-points, cell with vacuum, 19 steps) on 16 vCPUs, summing to 35 min.", "r²SCAN+rVV10 single point with band energies, 2 runs (78 atoms, 6 k-points, spin-polarised, cell with vacuum): 2.0 min (bands at 33 k-points) and 2.6 min (bands at 45 k-points) on 16 vCPUs (AMD EPYC).", "HSE06 single point with band energies, 2 runs (78 atoms, spin-polarised): 1.7 min (2 k-points, bands at 2 k-points, cell with vacuum) and 2.3 min (8 k-points, bands at 3 k-points) on 32 vCPUs.", "Together these used 15 vCPU-hours."]}}